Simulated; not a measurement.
{"formula": "Ga3ZrCl7", "space_group": "Cm", "property": "band gap", "method": {"name": "HSE06, without phonons or spin–orbit coupling, but for the values that name the coupling", "program": "dft", "known_error": "In our tests on 31 oxides and halides of Zn, Cd, Ga, In, Ge, Sn or Sb, HSE06's gap was nearly always narrower than the measured one, by 0.55 eV on average."}, "notes": ["Coordinates of k are in the reciprocal axes of the conventional cell."], "caution": "The crystal's structure or ground state is in some doubt; see the notes after the results.", "structure": {"cell": {"a": 9.744, "b": 9.771, "c": 6.755, "beta": 113.14}, "sites": [["Ga", "2a", 0, 0, 0], ["Ga", "4b", 0.0464, 0.2392, 0.4584], ["Zr", "2a", 0.5544, 0, 0.953], ["Cl", "2a", 0.0563, 0, 0.6829], ["Cl", "2a", 0.4114, 0, 0.1775], ["Cl", "2a", 0.6989, 0, 0.7112], ["Cl", "4b", 0.2232, 0.3189, 0.1636], ["Cl", "4b", 0.3929, 0.1806, 0.7147]], "relaxed_in": "r²SCAN+rVV10", "starting_structure": "a calculated one from the Alexandria database"}, "values": {"band_gap_eV": 3.11, "gap_type": "indirect, but nearly direct", "valence_top_at": "zone-boundary point k = (0.5, 0.5, 0)", "conduction_bottom_at": "zone-boundary point k = (0.5, 0.5, −0.5)", "least_direct_gap_eV": 3.14, "least_direct_gap_at": "zone-boundary point k = (0.5, 0.5, 0)", "band_gap_with_spin_orbit_eV": 3.09}, "ground_state": {"method": "r²SCAN+rVV10", "program": "dft", "energy_above_hull_meV_per_atom": 86, "band_gap_eV": 2.53, "magnetic_order": "none"}, "notes_on_the_results": {"notes": ["The gap with spin–orbit coupling is HSE06's, less the 0.02 eV that the coupling takes from the gap in r²SCAN on this structure.", "The remaining notes are on the crystal's structure and ground state.", "The crystal's relaxation moved far from the starting structure.", "The crystal's strongest bonds, judged by their lengths, formed chains before its relaxation, and now form a three-dimensional network."]}, "run_times": {"this_property": ["HSE06 single point with band energies (11 atoms, 36 k-points, bands at 8 k-points): 41 s on 16 vCPUs (Intel Xeon).", "r²SCAN single point, 2 runs (11 atoms): 19 s (36 k-points) and 39 s (147 k-points) on 4 vCPUs (Intel Xeon).", "r²SCAN single point with band energies (11 atoms, 36 k-points, bands at 90 k-points): 15 s on 16 vCPUs (Intel Xeon).", "r²SCAN single point with band energies, 2 runs (11 atoms, 36 k-points): 28 s (bands at 30 k-points) and 33 s (bands at 56 k-points) on 4 vCPUs (Intel Xeon).", "r²SCAN+SOC single point with band energies (11 atoms, 36 k-points, with a search for the band edges over many further k-points): 45 s on 16 vCPUs (Intel Xeon).", "Together these used 35 vCPU-minutes.", "Of these, the runs added for a study of the band edges with spin–orbit coupling (methods run: r²SCAN, r²SCAN+SOC) used 24 vCPU-minutes.", "A calculation may also rest on runs that weren't added for it."]}}